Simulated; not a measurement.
{"formula": "C14H10Cl4", "space_group": "P2_1", "property": "effective masses", "method": {"name": "r²SCAN+rVV10 without spin–orbit coupling or phonons, as the bare bands' conductivity masses, averaged over each edge's carriers at 300 K", "program": "The DFT code and BoltzTraP2 26.3.1"}, "notes": ["A carrier's mass is the harmonic mean over directions.", "The distance to the next band is the least at one k-point, among the states within 0.1 eV of the edge.", "Coordinates of k are in the reciprocal axes of the conventional cell.", "The remaining notes are on the crystal's structure and ground state.", "In a crystal of molecules, the gap in r²SCAN+rVV10 was typically 35 to 45% narrower than by G₀W₀ in our tests."], "caution": "Some of these results are doubtful; see the notes after them.", "values": {"electron_mass_mₑ": 5.1, "electron_masses_by_direction_mₑ": {"along c": 2.6, "along b": 6.0, "normal to the bc plane": 26}, "electron_density_of_states_mass_mₑ": 6.7, "effective_density_of_conduction_states_at_300_K_per_cm3": 4.3e+20, "conduction_bottom_at": "zone-boundary point k = (0.5, 0, −0.5)", "distance_to_the_next_conduction_band_eV": 0.0, "hole_mass_mₑ": 4.6, "hole_masses_by_direction_mₑ": {"at 2° from a": 2.0, "along b": 8.7, "at 2° from the normal to the ab plane": 30}, "hole_density_of_states_mass_mₑ": 4.9, "effective_density_of_valence_states_at_300_K_per_cm3": 2.7e+20, "valence_top_at": "zone-boundary point k = (0, 0, 0.5)", "distance_to_the_next_valence_band_eV": 0.0}, "structure": {"cell": {"a": 6.086, "b": 11.929, "c": 9.336, "beta": 105.54}, "sites": [["C", "2a", 0.0103, 0, 0.0569], ["C", "2a", -0.0037, 0.6679, 0.2472], ["C", "2a", 0.0456, 0.0882, 0.2979], ["C", "2a", 0.0786, 0.9935, 0.9122], ["C", "2a", 0.08, 0.8737, 0.8554], ["C", "2a", 0.0781, 0.5685, 0.2023], ["C", "2a", 0.1166, 0.0748, 0.1692], ["C", "2a", 0.138, 0.5264, 0.6837], ["C", "2a", 0.1425, 0.743, 0.3401], ["C", "2a", 0.1732, 0.4385, 0.9207], ["C", "2a", 0.2478, 0.4516, 0.7939], ["C", "2a", 0.3095, 0.5435, 0.2568], ["C", "2a", 0.3729, 0.7176, 0.3882], ["C", "2a", 0.458, 0.6171, 0.35], ["H", "2a", 0.086, 0.333, 0.1734], ["H", "2a", 0.0788, 0.8217, 0.3703], ["H", "2a", 0.1307, 0.149, 0.3801], ["H", "2a", 0.1828, 0.1893, 0.7946], ["H", "2a", 0.196, 0.5379, 0.5845], ["H", "2a", 0.2528, 0.0247, 0.9318], ["H", "2a", 0.2606, 0.3786, 1.004], ["H", "2a", 0.3796, 0.4667, 0.2252], ["H", "2a", 0.3925, 0.4036, 0.7814], ["H", "2a", 0.3626, 0.097, 0.6101], ["Cl", "2a", 0.1746, 0.8727, 0.6898], ["Cl", "2a", 0.2631, 0.7866, 0.9924], ["Cl", "2a", 0.341, 0.1587, 0.1491], ["Cl", "2a", 0.4395, 0.3159, 0.5074]], "relaxed_in": "r²SCAN+rVV10", "starting_structure": "a measured one from the Crystallography Open Database"}, "ground_state": {"method": "r²SCAN+rVV10", "program": "dft", "energy_above_hull_meV_per_atom": 177, "magnetic_order": "none"}, "notes_on_the_results": {"notes": ["The conduction band comes within 0.02 eV of its bottom at the zone-boundary point k = (0, 0, 0.5) too.", "HSE06 puts a band edge in another valley, so the masses may differ from these."], "on_the_method": {"known_error": "We have no test on crystals of molecules or on bands as narrow as its electrons' and holes', whose masses depend strongly on the functional, and whose real carriers often hop as small polarons."}}, "run_times": {"this_property": ["r²SCAN+rVV10 single point with band energies, 6 runs (56 atoms, 20 k-points): from 15 s (bands at 32 k-points) to 2.3 min (bands at 215 k-points) on 16 vCPUs, summing to 6.5 min.", "BoltzTraP2, band interpolation and Boltzmann transport (56 atoms, 9 bands, 404 irreducible k-points): 21 s on 4 vCPUs (AMD EPYC).", "Together these used 1.8 vCPU-hours."]}}